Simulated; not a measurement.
{"film": "amorphous In–Ga oxide (In:Ga = 2:1)", "defect": "one added H", "method": "Plane-wave PAW DFT in VASP 6.6.1, with the potentials In_d, Ga_d_GW, Zn, O and H, at 450 eV, in a periodic amorphous cell of about 72 metal atoms, made self-consistent at the one k-point (¼, ¼, ¼). Each run begins with a rough one in PBEsol, which in a charged cell gives a BRMIX warning, as it starts from neutral atoms. Every run is a single point at a structure that r²SCAN relaxed in our DFT code, in a cell that a learned potential had quenched. A defect's structure is a minimum from a search about one site. It needn't be the lowest there, nor its charge the stable one. The cell has one defect for about 100 O, and a uniform background cancels any charge. Its O are matched to the perfect film's by the least movement, which also names any vacant site, and a distance from the defect is from the nearest of that site and its H. The O K edge is the absorption of X-rays by one O's 1s electron, in the dipole approximation, as the mean of three polarisations. The cell is made self-consistent, without spin, with a whole 1s electron or half of one taken from that O and from the cell, in the meta-GGA r²SCAN or LAK. With that density held, the empty levels are found at four special k-points. A line's energy is its level, plus the cost in total energy of the whole hole in the same functional, plus one constant for each method, which puts crystalline ZnO's highest peak at 537.6 eV, the median of seven published spectra, which span 1.1 eV. Lines are Gaussians, 1 eV wide at half height, and there are no vibrations or excitations of a second electron. Everything is for 528 to 548 eV. The edge is where the cross-section first reaches 0.25 Mb, the mean energy is weighted by it, and a peak is a maximum that stands out by 3% of the highest. An initial-state shift is the depth of r²SCAN's 1s level with no hole, less the mean in the perfect cell. For that, the levels of the half of the atoms that lie furthest from the defect are aligned with the perfect cell's. The O is the hydroxyl's, or at a vacancy the one within 4 Å whose level the vacancy changes most, up or down. It's compared with the O at the same site of the perfect film. A film's spectrum would be the mean over all its O. The initial-state shifts aren't corrected for the charged defect's periodic images or background. In, Ga and Zn count as bonded to O within 2.65, 2.35 and 2.5 Å, and to H within 2.45, 2.2 and 2.25, and H to O within 1.3.", "film's_making": "The film is modelled by 8 cubic, periodic and stoichiometric cells of 180 atoms, with no surface and no hydrogen of their own. A learned potential cooled each from a melt, at 10 K/ps from 1,900 to 700 K, at no pressure. r²SCAN relaxed the cells to zero pressure, though a cube keeps a shear stress of about 1 GPa, and aged them: it put a vacancy (neutral, and +2) or a proton at each O, or a hydride beside each metal atom, relaxed, undid that and relaxed again, and kept any form that was over 0.04 eV lower with no O–O or metal–metal bond. A wider search can still find lower ones. A sputtered or ALD film isn't made so, and its structure may differ.", "known_errors": "At three sites in r²SCAN with a whole hole, a 3×3×3 mesh in place of the four k-points changed the cross-section by 1% on average, and moved the edge and peaks by at most 0.1 eV, though a faint peak can come or go. No larger cell was tried, and no second code has repeated a spectrum.", "lab_check": "Six measured peaks of crystalline β-Ga₂O₃, In₂O₃ and Mg(OH)₂ were compared with our nearest ones. On the scale that we had fixed beforehand, from the highest peaks of ZnO and MgO, r²SCAN's with a whole hole were 1.0 eV off on average, or 30% of the peaks' spacing, which misses our bar of 15%. That matched different peaks of MgO, so after seeing the spectra we set the scale here on ZnO alone. On it the miss is 0.5 eV (15%) with a whole hole in either functional, which is no fresh test. Half a hole does as well on the oxides, but gives no separate first peak in the hydroxide. The heights weren't checked, and we found no measured spectrum of a film like these or of a defect.", "series": "O K edges: added H atoms in amorphous In–Ga oxide (In:Ga = 2:1)", "cell": {"name": "cell 1, site 177", "atoms_with_no_defect": "In48 Ga24 O108", "side_Å": 13.25, "film's_density_g/cm³": 6.44}, "charge": "+1", "hydrogen_is": "a hydroxyl", "atoms_within_4_Å_of_the_defect_or_described_below,_by_their_numbers_in_this_cell,_xyz_in_Å": "H 180: 0.00 0.00 0.00; O 106: -0.71 0.67 0.22; O 88: 0.83 -1.36 -0.45; O 135: -0.08 -0.64 2.40; Ga 69: -2.36 -0.18 -0.75; O 131: -1.27 -0.44 -2.22; Ga 56: -1.29 0.81 2.11; In 11: 0.06 -2.43 1.15; O 158: -2.07 -1.69 0.36; In 34: -0.67 2.72 -0.41; O 152: 2.20 1.02 -1.51; In 31: 2.80 -0.62 -0.45; In 46: 0.10 -2.01 -2.36; O 177: -2.84 1.65 -0.87; Ga 49: 1.14 1.04 -3.07; O 123: 1.10 3.24 0.75; O 87: -1.75 2.72 1.54; O 72: 0.62 2.87 -2.05; O 78: 2.97 -1.41 1.52; O 151: -3.04 0.03 2.09; In 18: 1.87 -0.75 3.12; O 102: 1.42 -0.85 -3.40; O 104: -0.89 -3.54 -1.42", "O": "atom 106", "is": "a hydroxyl's O", "neighbours_(and_how_many_O_each_metal_has)": "Ga at 1.98 Å (5 O), Ga at 2.10 Å (5 O), In at 2.14 Å (6 O); H at 1.005 Å", "from_the_defect_Å": 1.01, "in_the_perfect_film": "Ga at 1.81 Å (4 O), Ga at 1.96 Å (5 O), In at 2.08 Å (6 O)", "moved_from_there_Å": 0.29, "initial-state_shift_in_r²SCAN_eV": 0.93, "of_which_the_change_from_the_perfect_film_eV": 1.14, "absorption_in_the_perfect_film": {"cross-section_in_Mb_at_every_0.5_eV_from_528_eV": {"r²SCAN, whole hole": "0.00 0.00 0.00 0.00 0.00 0.02 0.06 0.14 0.25 0.38 0.66 0.98 1.04 0.91 0.73 0.58 0.49 0.46 0.52 0.61 0.69 0.77 0.82 0.85 0.90 0.84 0.76 0.67 0.53 0.44 0.39 0.35 0.32 0.30 0.29 0.30 0.30 0.30 0.31 0.31 0.35", "r²SCAN, half a hole": "0.00 0.00 0.00 0.00 0.01 0.04 0.10 0.16 0.22 0.33 0.55 0.84 0.98 0.97 0.95 0.76 0.54 0.50 0.58 0.65 0.70 0.77 0.84 0.99 1.08 1.05 1.03 0.92 0.74 0.60 0.51 0.46 0.42 0.38 0.36 0.36 0.35 0.34 0.33 0.36 0.41", "LAK, whole hole": "0.00 0.00 0.00 0.00 0.00 0.02 0.06 0.15 0.25 0.39 0.67 0.97 1.00 0.87 0.70 0.56 0.47 0.45 0.52 0.61 0.68 0.73 0.78 0.83 0.86 0.79 0.71 0.63 0.52 0.44 0.39 0.34 0.31 0.29 0.28 0.29 0.30 0.29 0.30 0.32 0.35"}, "peaks_in_eV_(and_Mb)": {"r²SCAN, whole hole": "533.8 (1.06), 540.0 (0.90)", "r²SCAN, half a hole": "534.1 (0.98), 540.0 (1.08)", "LAK, whole hole": "533.8 (1.01), 539.9 (0.86)"}, "edge_eV": {"r²SCAN, whole hole": 532.02, "r²SCAN, half a hole": 532.19, "LAK, whole hole": 531.99}, "mean_energy_eV": {"r²SCAN, whole hole": 538.73, "r²SCAN, half a hole": 539.07, "LAK, whole hole": 538.71}}, "absorption_with_the_defect": {"cross-section_in_Mb_at_every_0.5_eV_from_528_eV": {"r²SCAN, whole hole": "0.00 0.00 0.00 0.00 0.00 0.00 0.00 0.00 0.01 0.03 0.08 0.16 0.27 0.48 0.72 0.86 0.83 0.67 0.65 0.78 1.01 1.14 1.11 1.07 0.93 0.88 1.00 1.07 0.96 0.80 0.64 0.55 0.51 0.44 0.40 0.38 0.35 0.34 0.31 0.26 0.24", "r²SCAN, half a hole": "0.00 0.00 0.00 0.00 0.00 0.00 0.00 0.01 0.03 0.06 0.11 0.16 0.27 0.44 0.62 0.78 0.80 0.72 0.60 0.53 0.57 0.69 0.90 1.04 0.98 0.98 1.23 1.45 1.45 1.24 0.99 0.86 0.74 0.63 0.58 0.52 0.47 0.42 0.37 0.33 0.31", "LAK, whole hole": "0.00 0.00 0.00 0.00 0.00 0.00 0.00 0.00 0.01 0.03 0.07 0.15 0.25 0.44 0.68 0.83 0.83 0.70 0.66 0.79 1.05 1.15 1.06 1.01 0.88 0.79 0.90 1.00 0.94 0.81 0.66 0.56 0.53 0.47 0.40 0.38 0.35 0.33 0.31 0.27 0.24"}, "peaks_in_eV_(and_Mb)": {"r²SCAN, whole hole": "535.6 (0.87), 538.5 (1.14), 541.4 (1.07)", "r²SCAN, half a hole": "535.8 (0.81), 539.5 (1.05), 541.7 (1.48)", "LAK, whole hole": "535.7 (0.85), 538.4 (1.15), 541.5 (1.00)"}, "edge_eV": {"r²SCAN, whole hole": 533.94, "r²SCAN, half a hole": 533.93, "LAK, whole hole": 534.02}, "mean_energy_eV": {"r²SCAN, whole hole": 539.99, "r²SCAN, half a hole": 540.63, "LAK, whole hole": 540.02}}, "change_from_the_perfect_film_eV": {"edge": {"r²SCAN, whole hole": 1.92, "r²SCAN, half a hole": 1.74, "LAK, whole hole": 2.02}, "mean energy": {"r²SCAN, whole hole": 1.26, "r²SCAN, half a hole": 1.56, "LAK, whole hole": 1.31}}, "run_times": ["r²SCAN ground state, with core levels and field gradients, in VASP, 2 runs (180 to 181 atoms): 716 to 1,201 s each on 16 vCPUs (AMD EPYC).", "r²SCAN single point with a core hole, and its absorption at that density, in VASP, 2 runs (180 to 181 atoms): 2,484 to 2,709 s each on 16 vCPUs (AMD EPYC).", "r²SCAN single point with half a core hole, and its absorption at that density, in VASP, 2 runs (180 to 181 atoms): 2,961 to 3,273 s each on 16 vCPUs (AMD EPYC, Intel Xeon).", "LAK single point with a core hole, and its absorption at that density, in VASP, 2 runs (180 to 181 atoms): 2,697 to 5,450 s each on 16 vCPUs (AMD EPYC, Intel Xeon).", "LAK ground state, with core levels and field gradients, in VASP, 2 runs (180 to 181 atoms): 779 to 1,575 s each on 16 vCPUs (AMD EPYC, Intel Xeon)."]}